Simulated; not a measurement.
{"formula": "Cs2Co3FeF12", "space_group": "R-3m", "property": "orbital make-up of the electronic states", "method": {"name": "r²SCAN+U (U = 2.3 eV on Co and 2.5 eV on Fe), with Löwdin's projections of the states", "program": "our DFT code", "known_error": "In our tests on eleven compounds of Cr to Ni, VASP's U, which acts on other orbitals than our DFT code's, gave the d states 1 to 9 points more of the valence edge, in one made the lowest empty state another band's, and moved the d states' centre up by up to 0.4 eV and the anion's p down by up to 0.6 in the five where those were compared, while another choice of orbitals often changes a share by 10 to 60% of itself."}, "notes": ["Our DFT code projects the states on free atoms' orbitals, made orthogonal by Löwdin's method, and our own script averages over energy, so counts and shares are approximate.", "A shell's centre is the mean energy of the middle 80% of its filled states, over all its element's atoms, and its marks are the means around their 10% and 90% points. Its count includes its share of the bonds, so a formally empty shell has one too.", "What a shell has below the lowest energy that is counted, as in the 2s bands of N, O and F, is left out, so its count can be short.", "Energies are from the Fermi level, and states are counted down to −12 eV, or −17 for Cs 5p. A shell may have gaps between its marks, so its centre is a mean and needn't be a level. Weight in a distant band can pull a mark far out, and the centre too.", "The U lowers the filled states of the shell that it acts on and raises the empty ones, so these figures depend on its size.", "Densities of states are of both spins, and are converged to about 5%, except beside narrow peaks and in dips. Those at the Fermi level are averaged over about 0.1 eV, so beside a steep edge they take in its tail.", "The empty d shell of Cs isn't projected on, though those of Ca, Sr and Ba are. So the other atoms' figures take in part of that weight, and can read up to about a fifth higher than they would beside one of those three.", "The rest of the states lies in shells that aren't named, such as most elements' outer s, or in no orbital, as between the atoms. Most metals' empty p shells aren't projected on, so their neighbours' counts and shares take in part of that weight.", "These states are calculated without spin–orbit coupling, which would split Cs 5p.", "The remaining notes are on the crystal's structure and ground state.", "r²SCAN+U can choose the wrong magnetic order, or give one to a crystal that really has none."], "caution": "The crystal's structure or ground state is in some doubt; see the notes after the results.", "structure": {"cell": {"a": 7.312, "c": 18.201}, "sites": [["Cs", "6c", 0, 0, 0.378], ["Co", "9d", 0.5, 0, 0.5], ["Fe", "3a", 0, 0, 0], ["F", "18h", 0.1264, 0.8736, 0.9405], ["F", "18h", 0.1293, 0.8707, 0.191]], "relaxed_in": "r²SCAN+U (U = 2.3 eV on Co and 2.5 eV on Fe)", "starting_structure": "a guess, made by putting other elements into another crystal's structure, and relaxing or resizing it with learned potentials"}, "values": {"filled_shells": {"Cs 5p": {"electrons_per_atom": 6.0, "centre_eV": -7.0, "lower_mark_eV": -7.2, "upper_mark_eV": -6.2}, "Co 3d": {"electrons_per_atom": 6.9, "centre_eV": -3.64, "lower_mark_eV": -6.6, "upper_mark_eV": -0.7}, "Fe 3d": {"electrons_per_atom": 5.5, "centre_eV": -6.99, "lower_mark_eV": -8.3, "upper_mark_eV": -3.0}, "F 2p": {"electrons_per_atom": 5.7, "centre_eV": -4.17, "lower_mark_eV": -6.3, "upper_mark_eV": -2.5}}, "states_at_the_fermi_level_per_eV_per_atom": 0.14, "mean_states_per_eV_per_atom_in_ranges_from_the_fermi_level": {"−1.5 to 0 eV": 0.23, "−0.3 to 0 eV": 0.21, "0 to 0.3 eV": 0.19, "0 to 1.5 eV": 0.037}, "shares_at_the_fermi_level_percent": {"Co 3d": 82, "F 2p": 17, "the rest": 1}, "states_at_the_fermi_level_per_eV_per_atom_of_its_element": {"Co 3d": 0.67, "Fe 3d": 0.002, "F 2p": 0.036}}, "ground_state": {"method": "r²SCAN+U", "program": "our DFT code", "energy_above_hull_meV_per_atom": 1, "magnetic_order": "ferrimagnetic"}, "notes_on_the_results": {"notes": ["Within 1.5 eV of the Fermi level the density of states, per eV and atom and averaged over about 0.1 eV, is highest (0.55) at −0.95 eV. It stays above half of that from −1.28 to −0.83 eV. Within 1.5 eV of the Fermi level it is lowest (0.000) at +1.05 eV.", "The remaining notes are on the crystal's structure and ground state.", "The electrons with a U may settle in several states, and this is the lowest that a search found in this cell.", "The ground state's Fermi level lies about 0.3 eV below a gap of about 1.6 eV, with 1 hole between them for every 18 atoms.", "The crystal comes out as a metal with its U, which suits insulators: a U favours moments, and an order of charges or orbitals that would open a gap can be missed."]}, "run_times": {"this_property": ["Our DFT code, r²SCAN+U single point with density of states (18 atoms, 6×6×6 k-mesh, 11×11×11 k-mesh for the density of states, spin-polarised): 80 s on 16 vCPUs (Intel Xeon)."]}}